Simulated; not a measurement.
{"formula": "Ti2Ag", "space_group": "I4/mmm", "property": "surface energy and work function", "of": {"face": "(1 0 1)", "terminations": ["Ag, with Ti at 0.94 Å beneath it as cut", "Ti, with Ti at 0.98 Å beneath it as cut"]}, "method": {"name": "r²SCAN on a slab", "program": "dft", "known_error": "In our r²SCAN tests, work functions were 0.2 eV too low on average and up to 0.7 (37 faces of 16 crystals), and five elements' mean surface energies within 21% of measurement; compounds' are untested."}, "notes": ["The surface stress is rough: in our test on one face of a metal, it went from 0.8 to 1.9 N/m with the mesh and the thickness.", "The slab's two sides differ, so its energy and stress are their means, and any pair of numbers is in the order of the terminations.", "The slab is bare and stoichiometric. A learned potential (PET-OMat) chose its cut and starting positions, from which r²SCAN relaxed it, with its middle held. A reconstruction may have been missed, and no other thickness was tried."], "structure": {"cell": {"a": 2.936, "c": 11.888}, "sites": [["Ti", "4e", 0, 0, 0.3284], ["Ag", "2a", 0, 0, 0]], "relaxed_in": "r²SCAN", "starting_structure": "a calculated one from the Materials Project", "slab": {"atoms": 18, "thickness_A": 17.1, "surface_cell": {"a": 2.94, "b": 6.3, "gamma": 103.5}}}, "values": {"mean_surface_energy_J_per_m2": 2.09, "work_function_eV": [4.08, 3.6], "mean_tensile_surface_stress_averaged_over_directions_N_per_m": 1.9, "outer_atoms_move_out_from_slab_middle_A": [{"Ag": -0.06}, {"Ti": -0.19}]}, "ground_state": {"method": "r²SCAN", "program": "dft", "energy_above_hull_meV_per_atom": 0, "magnetic_order": "none"}, "notes_on_the_results": {"notes": ["The cut breaks 22.3 Ti–Ag (2.91 Å), 22.3 Ti–Ti (2.79 to 2.94 Å) and 5.6 Ag–Ag (2.94 Å) bonds per nm², for the two new faces together.", "Another cut of this face gives 2.08 J/m²."]}, "run_times": {"this_property": ["The learned potential PET-OMat, first guess at the structure, which DFT may not use (3 atoms): 8 s on 4 vCPUs (AMD EPYC).", "The learned potential PET-OMat, screening and relaxations of candidate slabs, 3 runs (at most 112 atoms): from 23 s (1 face) to 74 s (13 faces) on 16 vCPUs (Intel Xeon), summing to 2.1 min.", "r²SCAN relaxation in a fixed cell, 4 runs (cell with vacuum): from 43 s (9 atoms, 169 k-points, 4 steps) to 5.9 min (36 atoms, 39 k-points, 4 steps) on 16 vCPUs (AMD EPYC), summing to 12 min.", "r²SCAN single point, 5 runs: from 42 s (3 atoms, 3,971 k-points) to 78 s (3 atoms, 4,256 k-points) on 4 vCPUs (Intel Xeon), summing to 5.3 min.", "r²SCAN single point, 3 runs (cell with vacuum): from 70 s (36 atoms, 95 k-points) to 2.2 min (18 atoms, 171 k-points) on 16 vCPUs, summing to 4.9 min.", "Together these used 5.4 vCPU-hours.", "These runs were for 4 cuts of its faces together."]}}